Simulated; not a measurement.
{"formula": "Fe2Ir", "space_group": "Cmcm", "property": "relaxed structure and formation energy", "method": {"name": "r²SCAN", "program": "dft", "known_error": "On magnetic metals in our tests, it missed measured formation enthalpies by 0.08 eV per atom and volumes by 2% on average. Its competing phases and elements may have used any of our builds. Put on one zero, their energies agreed within 0.13 meV per atom in nine of ten, but about one magnetic run in fifty ended in another state."}, "notes": ["A learned potential took the relaxation's first steps, and DFT finished it. No distortion of lower symmetry was looked for, except any that an order of spins or orbitals brings, so the crystal may be unstable against one.", "The values with spin–orbit coupling rest on a further run, with no atom moved and the spins started along c. All the others leave it out.", "The hull is built from a list of measured and predicted phases of these elements, in the same method. Most of those were relaxed by a learned potential and then loosely by DFT, which in a few left the potential's cell as it was.", "In our tests the cohesive energies of 22 transition metals missed by 0.4 eV per atom on average, and a compound carries its elements' errors in proportion.", "The states at the Fermi level are averaged over about 0.1 eV.", "A label such as Fe1 counts that element's sites, in the structure's order.", "The formation energy is relative to ferromagnetic bcc Fe and fcc Ir.", "Our list of phases has no other structure of this formula, so none was compared.", "r²SCAN puts the magnetic metals Cr, Fe and Co too low in energy beside many of their compounds, so one that has been made can seem unstable, most of all where that element is among its competing phases. In our tests, the formation energies of CoSb, Co₂P, Zr₂Co, HfCo₂, FeGe, FeSi and Cr₃Si lay about 0.1 to 0.2 eV per atom above measured ones, but those of Pt's alloys with Cr or Fe (CrPt₃, FePt, FePt₃ and Fe₃Pt) lay about as far below.", "The magnetic orders were compared without spin–orbit coupling, which is strong on Ir, and can change which is lowest.", "r²SCAN can give a metal moments that are too large, or that the real one lacks, and can choose the wrong order."], "caution": "Some of these results are doubtful; see the notes after them.", "values": {"formation_energy_eV_per_atom": -0.156, "energy_above_hull_meV_per_atom": 20, "cohesive_energy_eV_per_atom": 5.64, "band_gap_eV": 0.0, "states_at_fermi_level_per_eV_per_atom": 0.41, "unenhanced_sommerfeld_coefficient_mJ_per_K2_per_mol_of_atoms": 0.95, "density_g_per_cm3": 12.9, "volume_Å3_per_atom": 13.04, "magnetic_order": "ferromagnetic", "kind_of_order_is_decided_in_this_method": true, "net_moment_μB_per_formula_unit": 7.02, "formation_energy_with_spin_orbit_eV_per_atom": -0.153, "band_gap_with_spin_orbit_eV": 0.0, "states_at_fermi_level_with_spin_orbit_per_eV_per_atom": 0.43, "dimensions_of_bonding": 3, "is_polar": false, "nearest_neighbours_Å": {"Fe–Fe": 2.51, "Fe–Ir": 2.57}, "neighbours": {"Fe1": "6 Fe (2 at 2.51, 2 at 2.94 and 2 at 2.96 Å) and 6 Ir (4 at 2.57 and 2 at 2.62 Å)", "Fe2": "10 Fe (6 at 2.51 to 2.57 and 4 at 2.94 to 2.96 Å) and 4 Ir (2 at 2.58 and 2 at 2.96 Å)", "Ir": "10 Fe (8 at 2.57 to 2.62 and 2 at 2.96 Å) and 4 Ir (2 at 2.94 and 2 at 2.99 Å)"}, "lowest_mixture_of_other_formulas": [{"formula": "Fe3Ir", "space_group": "P4/mmm", "share_of_atoms": 0.667, "formation_energy_eV_per_atom": -0.164, "structure_is_by_analogy": true}, {"formula": "FeIr", "space_group": "Pm-3m", "share_of_atoms": 0.333, "formation_energy_eV_per_atom": -0.2, "structure_is_by_analogy": true}], "energy_above_that_mixture_meV_per_atom": 20}, "structure": {"cell": {"a": 2.935, "b": 12.647, "c": 4.215}, "sites": [["Fe", "4c", 0, 0.0874, 0.25], ["Fe", "4c", 0, 0.7486, 0.25], ["Ir", "4c", 0, 0.4161, 0.25]], "relaxed_in": "r²SCAN", "before_relaxation": {"source": "a calculated one from the Alexandria database", "space_group": "Cmcm", "cell": {"a": 3.651, "b": 11.122, "c": 3.684}, "sites": [["Fe", "4c", 0, 0.0837, 0.25], ["Fe", "4c", 0, 0.7514, 0.25], ["Ir", "4c", 0, 0.4133, 0.25]]}}, "notes_on_the_results": {"notes": ["The crystal's relaxation moved far from the starting structure.", "The relaxed crystal is itself among the listed phases, one from Alexandria."]}, "run_times": {"relaxation_and_ground_state": ["The learned potential PET-OMat, first guess at the structure, which DFT may not use (6 atoms): 7 s on 4 vCPUs (Intel Xeon).", "r²SCAN single point, 15 runs: from 9 s (6 atoms, 160 k-points, spin-polarised) to 33 s (6 atoms, 1,120 k-points, spin-polarised) on 4 vCPUs (AMD EPYC), summing to 4.0 min.", "r²SCAN single point, 15 runs (12 atoms, spin-polarised): from 7 s (280 k-points, light settings) to 21 s (378 k-points, light settings) on 16 vCPUs (AMD EPYC), summing to 2.8 min.", "r²SCAN relaxation, 6 runs (spin-polarised): from 10 s (6 atoms, 560 k-points, 4 steps) to 33 s (12 atoms, 270 k-points, 11 steps) on 16 vCPUs (AMD EPYC), summing to 2.0 min.", "r²SCAN single point with band energies (6 atoms, 1,120 k-points, bands at 491 k-points, spin-polarised): 18 s on 16 vCPUs (AMD EPYC).", "r²SCAN single point with density of states (6 atoms, 288 k-points, 2,304-point k-mesh for the density of states, spin-polarised): 12 s on 16 vCPUs (AMD EPYC).", "r²SCAN+SOC single point with density of states (6 atoms, 288 k-points, 2,304-point k-mesh for the density of states): 23 s on 16 vCPUs (AMD EPYC).", "Together these used 1.8 vCPU-hours."]}}